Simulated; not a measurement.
{"formula": "AgCu3Ta4O12", "space_group": "Im-3", "property": "relaxed structure and formation energy", "method": {"name": "r²SCAN", "program": "dft", "known_error": "On oxides and halides in our tests, it missed measured formation enthalpies by 0.07 eV per atom and volumes by 1% on average. Its competing phases and elements may have used any of our builds. Put on one zero, their energies agreed within 0.13 meV per atom in nine of ten, but about one magnetic run in fifty ended in another state."}, "notes": ["A learned potential took the relaxation's first steps, and DFT finished it. No distortion of lower symmetry was looked for, except any that an order of spins or orbitals brings, so the crystal may be unstable against one.", "The values with spin–orbit coupling rest on a further run, with no atom moved. All the others leave it out.", "The hull is built from a list of measured and predicted phases of these elements, in the same method. Most of those were relaxed by a learned potential and then loosely by DFT, which in a few left the potential's cell as it was.", "In our tests the cohesive energies of 22 transition metals missed by 0.4 eV per atom on average, and a compound carries its elements' errors in proportion.", "The formation energy is relative to fcc Ag, fcc Cu, bcc Ta and O₂ molecules.", "Our list of phases has no other structure of this formula, so none was compared.", "r²SCAN binds monovalent Cu in oxides too weakly against divalent Cu and the metal, by about 0.1 eV for each Cu atom in our test against measurement. So it makes Cu₂O unstable against CuO and Cu, though the real one is stable.", "Its two gaps alone don't show whether spin–orbit coupling has inverted the bands.", "r²SCAN puts Cu's and Ag's filled d levels too high, so such a compound's gap is typically 0.8 to 1.5 eV too narrow, and can close."], "caution": "Some of these results are doubtful; see the notes after them.", "structure": {"cell": {"a": 7.625}, "sites": [["Ag", "2a", 0, 0, 0], ["Cu", "6b", 0, 0.5, 0.5], ["Ta", "8c", 0.25, 0.25, 0.25], ["O", "24g", 0, 0.1898, 0.3001]], "relaxed_in": "r²SCAN", "before_relaxation": {"source": "a calculated one from the Open Quantum Materials Database", "space_group": "Im-3", "cell": {"a": 7.622}, "sites": [["Ag", "2a", 0, 0, 0], ["Cu", "6b", 0, 0.5, 0.5], ["Ta", "8c", 0.25, 0.25, 0.25], ["O", "24g", 0, 0.1893, 0.3007]]}}, "values": {"formation_energy_eV_per_atom": -2.224, "energy_above_hull_meV_per_atom": 93, "cohesive_energy_eV_per_atom": 6.25, "band_gap_eV": 0.17, "gap_is_direct": true, "least_direct_gap_eV": 0.17, "density_g_per_cm3": 9.1, "volume_Å3_per_atom": 11.08, "magnetic_order": "none", "formation_energy_with_spin_orbit_eV_per_atom": -2.22, "band_gap_with_spin_orbit_eV": 0.15, "least_direct_gap_with_spin_orbit_eV": 0.15, "dimensions_of_bonding": 3, "is_polar": false, "nearest_neighbours_Å": {"Ta–O": 2.0, "Cu–O": 2.1, "Ag–O": 2.71}, "neighbours": {"Ag": "12 O at 2.71 Å [AgO₁₂ icosahedron]", "Cu": "8 O (4 at 2.10 and 4 at 2.81 Å) [CuO₄ square; 4 more O at 3.29 Å]", "Ta": "6 O at 2.00 Å [TaO₆ octahedron]", "O": "2 Ta at 2.00 Å, 2 Cu at 2.10 and 2.81 Å and 1 Ag at 2.71 Å"}, "shortest_distances_of_other_pairs_Å": {"Ag–Ta": 3.3, "Cu–Ta": 3.3, "Ag–Cu": 3.81, "Cu–Cu": 3.81, "Ta–Ta": 3.81}, "lowest_mixture_of_other_formulas": [{"formula": "Ta2O5", "space_group": "C2/c", "share_of_atoms": 0.7, "formation_energy_eV_per_atom": -3.09, "structure_is_by_analogy": true}, {"formula": "CuO", "space_group": "C2/c", "share_of_atoms": 0.2, "formation_energy_eV_per_atom": -0.771, "structure_is_from": "the Materials Project"}, {"formula": "Ag", "share_of_atoms": 0.05}, {"formula": "Cu", "share_of_atoms": 0.05}], "energy_above_that_mixture_meV_per_atom": 93}, "notes_on_the_results": {"notes": ["With a gap as narrow as this crystal's, r²SCAN can put the wrong valley lowest, as it does in Ge.", "Through its 12 O, Ag shares faces with 8 Ta, edges with 6 Cu, and corners with 12 Cu. Through its 8 O, Cu shares edges with 2 Ag, 4 Cu and 8 Ta, and corners with 4 Ag. Through its 6 O, Ta shares faces with 2 Ag, edges with 6 Cu, and corners with 6 Ta (Ta–O–Ta 145°).", "No lower state came from starting with parallel or opposed spins.", "The band gap is direct, at H."]}, "run_times": {"relaxation_and_ground_state": ["The learned potential PET-MAD, first guess at the structure, which DFT may not use (20 atoms): 14 s on 4 vCPUs (AMD EPYC).", "r²SCAN single point, 6 runs (20 atoms): from 7 s (4×4×4 k-mesh) to 22 s (4×4×4 k-mesh, spin-polarised, light settings) on 4 vCPUs (AMD EPYC), summing to 71 s.", "r²SCAN relaxation (20 atoms, 5×5×5 k-mesh, 4 steps): 6 s on 16 vCPUs (AMD EPYC).", "r²SCAN single point with band energies, 2 runs (20 atoms, 5×5×5 k-mesh): 8 s (bands at 2 k-points) and 14 s (bands at 35 k-points) on 4 vCPUs (AMD EPYC).", "r²SCAN+SOC single point with band energies, 2 runs (20 atoms, 4×4×4 k-mesh): 10 s (with a search for the band edges over many further k-points) and 11 s (bands at 8 k-points) on 16 vCPUs (AMD EPYC).", "Together these used 14 vCPU-minutes."]}}